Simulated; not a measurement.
{"formula": "V12MnAl3", "space_group": "Pmmm", "property": "plasma frequency and Fermi velocity", "method": {"name": "r²SCAN", "program": "The DFT code and BoltzTraP2 26.3.1", "known_error": "In our tests on 28 metals, its plasma frequencies missed the measured ones by 13% in the median and were mostly too high, most of all in the magnets Fe and FeSn, at 1.7 and 2.6 times the measured."}, "notes": ["BoltzTraP2 interpolated the bands from 1100 irreducible k-points. The sums over the Fermi surface are at 300 K, without spin–orbit coupling. The plasma frequency is Drude's, unscreened. All electrons are taken to have one mean free path λ, which isn't calculated. Correlations that make electrons heavier are left out.", "These are the figures of the magnetic order that is given, and can change much with that order.", "The remaining notes are on the crystal's structure and ground state.", "r²SCAN can give a metal moments that are too large, or that the real one lacks, and can choose the wrong order."], "values": {"plasma_frequency_eV": 2.18, "rms_fermi_velocity_1e5_m_per_s": 1.76, "resistivity_times_mean_free_path_1e-16_ohm_m2": 20.4, "lowest_plasma_frequency_eV": 1.93, "highest_plasma_frequency_eV": 2.32, "resistivity_times_mean_free_path_along_best_axis_1e-16_ohm_m2": 18.0, "resistivity_times_mean_free_path_along_worst_axis_1e-16_ohm_m2": 25.6, "spin_polarisation_of_current_percent": -51}, "structure": {"cell": {"a": 4.755, "b": 4.778, "c": 9.505}, "sites": [["V", "2i", 0.2557, 0, 0], ["V", "2j", 0.2526, 0, 0.5], ["V", "2r", 0, 0.5, 0.1204], ["V", "2r", 0, 0.5, 0.3738], ["V", "4v", 0.5, 0.256, 0.2447], ["Mn", "1f", 0.5, 0.5, 0], ["Al", "1h", 0.5, 0.5, 0.5], ["Al", "2q", 0, 0, 0.2502]], "relaxed_in": "r²SCAN", "starting_structure": "a calculated one from the Alexandria database"}, "ground_state": {"method": "r²SCAN", "program": "dft", "energy_above_hull_meV_per_atom": 77, "magnetic_order": "ferrimagnetic"}, "notes_on_the_results": {"notes": ["The plasma frequency is 2.32 eV along a, 2.27 along b and 1.93 along c, with a root mean square of 2.18.", "The resistivity times λ is 18.0 × 10⁻¹⁶ Ω m² along a, 18.9 along b and 25.6 along c, with a harmonic mean of 20.4.", "The mean plasma frequency is 1.08 eV for the majority spin and 1.89 eV for the minority spin, which add in squares. In these sums the two spins have 0.23 and 0.56 states per eV and atom, with root-mean-square velocities of 1.62 and 1.81 × 10⁵ m/s. With one relaxation time, the current's spin polarisation is 51%, in favour of the minority spin."]}, "run_times": {"this_property": ["r²SCAN single point with band energies, 9 runs (16 atoms, 448 k-points, spin-polarised): from 34 s (bands at 80 k-points) to 63 s (bands at 320 k-points) on 16 vCPUs (AMD EPYC), summing to 7.6 min.", "BoltzTraP2, band interpolation and Boltzmann transport, 4 runs (16 atoms, 28 bands): from 5 s (80 irreducible k-points) to 13 s (1,100 irreducible k-points) on 4 vCPUs (AMD EPYC), summing to 30 s.", "Together these used 2.1 vCPU-hours."]}}